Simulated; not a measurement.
{"formula": "SrIr4In8", "space_group": "I4/mmm", "property": "Bader charges", "method": {"name": "r²SCAN, with Bader's analysis of the density", "program": "our DFT code", "known_error": "In our tests on over 100 crystals, our DFT code's and VASP's mean charges of an element differed by 0.01 e in the median, and by about 0.3 e at most, in perchlorates, where our DFT code's match a calculation with all the electrons."}, "notes": ["Sites are numbered by element in the order of the structure's list, and are given only where an element's atoms differ by 0.05 e or more.", "A Bader charge is not an oxidation state: in a salt it's usually smaller, and in an alloy it also counts how the atoms share the space.", "Our own script averages the atoms' charges, and gives any maximum of the density on a bond between two like atoms of a non-metal or metalloid to those atoms.", "Electrons between the atoms, as in an electride, count as an atom's unless the density has a maximum there.", "The values leave out spin–orbit coupling."], "structure": {"cell": {"a": 9.467, "c": 5.834}, "sites": [["Sr", "2a", 0, 0, 0], ["Ir", "8f", 0.25, 0.25, 0.25], ["In", "8i", 0.3371, 0, 0], ["In", "8j", 0.2764, 0.5, 0]], "relaxed_in": "r²SCAN", "starting_structure": "a calculated one from the Alexandria database"}, "values": {"mean_charges_e": {"Sr": 1.36, "Ir": -1.11, "In": 0.39}, "charges_of_unlike_sites_e": {"In1": 0.36, "In2": 0.41}, "mean_basin_volumes_Å3": {"Sr": 18.2, "Ir": 22.6, "In": 19.1}}, "ground_state": {"method": "r²SCAN", "program": "our DFT code", "energy_above_hull_meV_per_atom": 84, "magnetic_order": "none"}, "run_times": {"this_property": ["Our DFT code, r²SCAN single point with Bader charges (13 atoms, 360 k-points): 50 s on 4 vCPUs (Intel Xeon)."]}}